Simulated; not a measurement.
{"series": "CH3OH* → CH3O* + H* on Ru(0001)", "what_changes": "the layer that covers the face", "about": "These values are gathered from the members' own records, and the series may have further members that aren't given here. A pair of members is compared in the methods that have both. The methods disagree on it if two put it in opposite orders, each by more than any stated margin, and it's otherwise too close to tell if one is within that margin. Signs are counted likewise. A percentage is null where the mean size is within the margin. Agreement between methods doesn't show that they're right.", "quantities": [{"quantity": "the top above the free molecule, in eV", "methods_and_checks": ["Plane-wave PAW DFT. rev-vdW-DF2 made the structures and vibrations, from starts that learned potentials proposed, and r²SCAN+rVV10, optB88-vdW and RPBE are single points on those structures. optB88-vdW is close kin to rev-vdW-DF2, so their agreement shows little. RPBE has no dispersion, so it binds large fragments too weakly, to the slab and to each other. A star marks what is adsorbed. Energies are electronic, with no zero-point energy unless they say so. PET-MAD ran with D3 dispersion. A covered cell keeps its whole layer, and no barrier to getting through that is counted. Against 15 barriers of small molecules on Ru, Rh, Ir and NiAl, derived from measurements (three are those of functionals that match molecular beams, one of them RPBE), the mean absolute error was 0.41 eV (46% of the mean size) in rev-vdW-DF2, 0.50 (55%) in r²SCAN+rVV10, 0.35 (39%) in optB88-vdW and 0.16 (18%) in RPBE. On average rev-vdW-DF2 put the 7 from the gas 0.56 eV (77%) too low, the 5 splittings on the surface 0.29 eV (31%) too low and the 3 recombinations 0.28 eV (22%) too high. In rev-vdW-DF2, 29 differences between them of over 0.2 eV (0.87 on average) were 58% off, and 86% had the right sign. So rev-vdW-DF2 missed our pass mark (0.2 eV and 25%, with differences under 50% off and 85% right in sign). RPBE met it. Trends between faces are barely tested. No measured case had a halogen, a precursor or a large ligand, or was on Mo or a silicide. That check is of clean faces. Among spectators only two values were checked, water's binding among O on Ru and CO's barrier to burning among O on Rh (with 0.44 of a layer, against the measured 0.5), and the mean absolute error was 0.18 eV (20% of the mean size) in rev-vdW-DF2, 0.33 (37%) in r²SCAN+rVV10, 0.18 (21%) in optB88-vdW and 0.27 (30%) in RPBE. These are too few for a pass."], "members": [{"member": "none", "rev-vdW-DF2": -0.02, "r²SCAN+rVV10": -0.11, "optB88-vdW": 0.0, "RPBE": 0.72}, {"member": "cymene*, 1 in the cell, or 0.6 a nm² (cymene is p-cymene, C10H14)", "note": "Its own record lists doubts.", "rev-vdW-DF2": -0.01, "r²SCAN+rVV10": -0.11, "optB88-vdW": -0.01, "RPBE": 0.76}, {"member": "(Cp)*, 2 in the cell, or 1.3 a nm² (Cp is cyclopentadienyl, C5H5)", "note": "Its own record lists doubts.", "rev-vdW-DF2": -0.06, "r²SCAN+rVV10": -0.16, "optB88-vdW": -0.06, "RPBE": 0.71}, {"member": "(EtCp)*, 2 in the cell, or 1.3 a nm² (EtCp is ethylcyclopentadienyl, C7H9)", "note": "Its own record lists doubts.", "rev-vdW-DF2": -0.11, "r²SCAN+rVV10": -0.23, "optB88-vdW": -0.11, "RPBE": 0.83}, {"member": "PhEt*, 2 in the cell, or 1.3 a nm² (PhEt is ethylbenzene, C8H10)", "note": "Its own record lists doubts.", "rev-vdW-DF2": -0.08, "r²SCAN+rVV10": -0.17, "optB88-vdW": -0.08, "RPBE": 0.76}, {"member": "cod*, 2 in the cell, or 1.3 a nm² (cod is 1,5-cyclooctadiene, C8H12)", "note": "Its own record lists doubts.", "rev-vdW-DF2": -0.06, "r²SCAN+rVV10": -0.12, "optB88-vdW": 0.0, "RPBE": 0.75}, {"member": "dmbd*, 2 in the cell, or 1.3 a nm² (dmbd is 2,3-dimethylbutadiene, C6H10)", "note": "Its own record lists doubts.", "rev-vdW-DF2": -0.07, "r²SCAN+rVV10": -0.17, "optB88-vdW": -0.07, "RPBE": 0.79}, {"member": "dmpd*, 2 in the cell, or 1.3 a nm² (dmpd is 2,4-dimethylpentadienyl, C7H11)", "note": "Its own record lists doubts.", "rev-vdW-DF2": -0.1, "r²SCAN+rVV10": -0.15, "optB88-vdW": -0.15, "RPBE": 0.69}, {"member": "hfac*, 2 in the cell, or 1.3 a nm² (hfac is hexafluoroacetylacetonate, C5HO2F6)", "note": "Its own record lists doubts.", "rev-vdW-DF2": -0.03, "r²SCAN+rVV10": -0.06, "optB88-vdW": -0.07, "RPBE": 0.72}, {"member": "(Cp)*, 3 in the cell, or 1.9 a nm² (Cp is cyclopentadienyl, C5H5)", "note": "Its own record lists doubts.", "rev-vdW-DF2": -0.11, "r²SCAN+rVV10": -0.22, "optB88-vdW": -0.11, "RPBE": 0.75}, {"member": "(EtCp)*, 3 in the cell, or 1.9 a nm² (EtCp is ethylcyclopentadienyl, C7H9)", "note": "Its own record lists doubts.", "rev-vdW-DF2": 0.05, "r²SCAN+rVV10": -0.07, "optB88-vdW": 0.01, "RPBE": 1.13}, {"member": "(MeCp)*, 3 in the cell, or 1.9 a nm² (MeCp is methylcyclopentadienyl, C6H7)", "note": "Its own record lists doubts.", "rev-vdW-DF2": 0.0, "r²SCAN+rVV10": -0.07, "optB88-vdW": -0.02, "RPBE": 0.74}, {"member": "chd*, 3 in the cell, or 1.9 a nm² (chd is 1,3-cyclohexadiene, C6H8)", "note": "Its own record lists doubts.", "rev-vdW-DF2": -0.05, "r²SCAN+rVV10": -0.09, "optB88-vdW": -0.07, "RPBE": 0.81}, {"member": "CH2CHCHCH2*, 2 in the cell, or 2.0 a nm²", "note": "Its own record lists doubts.", "rev-vdW-DF2": -0.04, "r²SCAN+rVV10": -0.16, "optB88-vdW": -0.04, "RPBE": 0.85}, {"member": "acac*, 4 in the cell, or 2.5 a nm² (acac is acetylacetonate, C5H7O2)", "note": "Its own record lists doubts.", "rev-vdW-DF2": -0.23, "r²SCAN+rVV10": -0.22, "optB88-vdW": -0.11, "RPBE": 1.68}, {"member": "CH2CHCH2*, 3 in the cell, or 2.9 a nm²", "note": "Its own record lists doubts.", "rev-vdW-DF2": -0.03, "r²SCAN+rVV10": -0.14, "optB88-vdW": -0.02, "RPBE": 0.97}, {"member": "PF3*, 3 in the cell, or 2.9 a nm²", "note": "Its own record lists doubts.", "rev-vdW-DF2": -0.01, "r²SCAN+rVV10": -0.11, "optB88-vdW": -0.02, "RPBE": 0.85}, {"member": "tmm*, 3 in the cell, or 2.9 a nm² (tmm is trimethylenemethane, C4H6)", "rev-vdW-DF2": 0.56, "r²SCAN+rVV10": 0.42, "optB88-vdW": 0.63, "RPBE": 1.78}, {"member": "Me-amd*, 5 in the cell, or 3.1 a nm² (Me-amd is N,N'-dimethylacetamidinate, C4H9N2)", "rev-vdW-DF2": 0.4, "r²SCAN+rVV10": 0.2, "optB88-vdW": 0.39, "RPBE": 1.85}, {"member": "C2H5*, 6 in the cell, or 5.9 a nm²", "rev-vdW-DF2": 0.52, "r²SCAN+rVV10": 0.45, "optB88-vdW": 0.48, "RPBE": 1.62}, {"member": "CH3*, 6 in the cell, or 5.9 a nm²", "note": "Its own record lists doubts.", "rev-vdW-DF2": 0.08, "r²SCAN+rVV10": 0.06, "optB88-vdW": -0.05, "RPBE": 0.79}, {"member": "CO*, 6 in the cell, or 5.9 a nm²", "note": "Its own record lists doubts.", "rev-vdW-DF2": -0.08, "r²SCAN+rVV10": -0.17, "optB88-vdW": -0.03, "RPBE": 1.03}, {"member": "Cl*, 6 in the cell, or 5.9 a nm²", "note": "Its own record lists doubts.", "rev-vdW-DF2": 0.07, "r²SCAN+rVV10": 0.02, "optB88-vdW": 0.03, "RPBE": 0.91}, {"member": "O*, 6 in the cell, or 5.9 a nm²", "note": "Its own record lists doubts.", "rev-vdW-DF2": -0.01, "r²SCAN+rVV10": -0.09, "optB88-vdW": 0.0, "RPBE": 0.83}, {"member": "CO*, 10 in the cell, or 9.8 a nm²", "note": "Its own record lists doubts.", "rev-vdW-DF2": 0.02, "r²SCAN+rVV10": -0.16, "optB88-vdW": 0.02, "RPBE": 1.2}, {"member": "F*, 12 in the cell, or 11.8 a nm²", "note": "Its own record lists doubts.", "rev-vdW-DF2": 0.59, "r²SCAN+rVV10": 0.71, "optB88-vdW": 0.61, "RPBE": 1.52}, {"member": "O*, 12 in the cell, or 11.8 a nm²", "rev-vdW-DF2": 0.55, "r²SCAN+rVV10": 0.43, "optB88-vdW": 0.54, "RPBE": 1.42}], "agreement": {"margin": 0.05, "all methods but RPBE": {"on_each_member's_sign": {"agree": 12, "disagree": 0, "too_close_to_tell": 15}, "on_each_pair's_order": {"agree": 172, "disagree": 5, "too_close_to_tell": 174}}, "all methods": {"on_each_member's_sign": {"agree": 5, "disagree": 20, "too_close_to_tell": 2}, "on_each_pair's_order": {"agree": 133, "disagree": 71, "too_close_to_tell": 147}}, "r²SCAN+rVV10 against rev-vdW-DF2": {"on_each_member's_sign": {"agree": 15, "disagree": 0, "too_close_to_tell": 12}, "on_each_pair's_order": {"agree": 213, "disagree": 1, "too_close_to_tell": 137}, "mean_difference": -0.0826, "mean_absolute_difference_as_percent_of_the_mean_size": 63.2, "mean_absolute_difference_in_changes_between_members_as_percent_of_their_mean_size": 27.7}, "optB88-vdW against rev-vdW-DF2": {"on_each_member's_sign": {"agree": 12, "disagree": 0, "too_close_to_tell": 15}, "on_each_pair's_order": {"agree": 186, "disagree": 1, "too_close_to_tell": 164}, "mean_difference": -0.00185, "mean_absolute_difference_as_percent_of_the_mean_size": 19.5, "mean_absolute_difference_in_changes_between_members_as_percent_of_their_mean_size": 20.5}, "RPBE against rev-vdW-DF2": {"on_each_member's_sign": {"agree": 7, "disagree": 9, "too_close_to_tell": 11}, "on_each_pair's_order": {"agree": 166, "disagree": 45, "too_close_to_tell": 140}, "mean_difference": 0.953, "mean_absolute_difference_as_percent_of_the_mean_size": 652.8, "mean_absolute_difference_in_changes_between_members_as_percent_of_their_mean_size": 108.6}}}]}